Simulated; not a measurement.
{"formula": "Mg2CdZn2Se5", "space_group": "Imm2", "property": "surface energy and band edges", "of": {"face": "(1 5 2)", "terminations": ["Mg2CdZn2Se5, with Mg2CdZn2Se5 at 2.07 Å beneath it as cut", "Mg2CdZn2Se5, with Mg2CdZn2Se5 at 2.07 Å beneath it as cut"]}, "method": {"name": "r²SCAN+rVV10 on a slab, with HSE06 for the band edges that are marked so", "program": "dft", "known_error": "In our tests on ten faces, ionisation energies were on average 0.4 eV off in HSE06 and 0.8 in r²SCAN, and up to 1.1 and 1.7 too low (MgO), and seven faces' affinities 0.3 and 0.4 eV off on average, and up to 0.9 and 1.2; the surface energy is untested."}, "notes": ["The cut breaks 3.3 Mg–Se (2.55 to 2.57 Å), 3.3 Zn–Se (2.44 to 2.47 Å) and 1.7 Cd–Se (2.63 Å) bonds per nm², for the two new faces together.", "The slab's two sides end in the same planes, but their atoms may lie differently, so its energy and stress are their means, and any pair of numbers has one for each.", "The slab is bare and stoichiometric. A learned potential (PET-OMat) chose its cut and starting positions, from which r²SCAN+rVV10 relaxed it, with its middle held. A reconstruction may have been missed.", "The remaining notes are on the crystal's structure and ground state.", "The gap in r²SCAN+rVV10 is typically 20 to 30% too narrow, by our tests."], "values": {"mean_surface_energy_J_per_m2": 0.56, "ionisation_energy_eV": [5.99, 5.97], "electron_affinity_eV": [4.04, 4.02], "ionisation_energy_hse06_eV": [6.3, 6.29], "electron_affinity_hse06_eV": [3.85, 3.83], "mean_tensile_surface_stress_averaged_over_directions_N_per_m": 0.2, "outer_atoms_move_out_from_slab_middle_A": [{"Se": 0.16, "Mg": -0.39, "Zn": -0.51, "Cd": -0.45}, {"Se": 0.16, "Mg": -0.39, "Zn": -0.52, "Cd": -0.48}]}, "structure": {"cell": {"a": 4.116, "b": 20.595, "c": 5.891}, "sites": [["Mg", "4d", 0, 0.2003, 0], ["Cd", "2a", 0, 0, 0.0048], ["Zn", "4d", 0, 0.4004, 0.0013], ["Se", "2b", 0, 0.5, 0.2265], ["Se", "4d", 0, 0.1029, 0.2705], ["Se", "4d", 0, 0.3035, 0.2442]], "relaxed_in": "r²SCAN+rVV10", "starting_structure": "a calculated one, made by putting other elements into a structure from the Materials Project or the Crystallography Open Database and relaxing it with the learned potential PET-OMat", "slab": {"atoms": 80, "thickness_A": 16.6, "surface_cell": {"a": 10.12, "b": 12.36, "gamma": 74.5}}}, "ground_state": {"method": "r²SCAN+rVV10", "program": "dft", "energy_above_hull_meV_per_atom": 21, "magnetic_order": "none"}, "run_times": {"this_property": ["The learned potential PET-OMat, first guess at the structure, which DFT may not use (10 atoms): 7 s on 4 vCPUs (Intel Xeon).", "The learned potential PET-OMat, screening and relaxations of candidate slabs, 3 runs (at most 128 atoms): from 40 s (1 face) to 5.3 min (14 faces) on 16 vCPUs (AMD EPYC), summing to 6.7 min.", "r²SCAN+rVV10 single point, 9 runs (cell with vacuum): from 15 s (50 atoms, 2 k-points) to 54 s (80 atoms, 4 k-points) on 16 vCPUs (AMD EPYC), summing to 4.4 min.", "r²SCAN+rVV10 single point, 3 runs (20 atoms, cell with vacuum): from 23 s (9 k-points) to 37 s (20 k-points) on 4 vCPUs (AMD EPYC), summing to 86 s.", "r²SCAN+rVV10 single point, 4 runs: from 8 s (10 atoms, 48 k-points) to 56 s (10 atoms, 60 k-points) on 4 vCPUs, summing to 1.9 min.", "r²SCAN+rVV10 single point, 2 runs (50 atoms, 4 k-points, cell with vacuum): 21 to 30 s each on 16 vCPUs (AMD EPYC).", "r²SCAN+rVV10 relaxation in a fixed cell (20 atoms, 12 k-points, cell with vacuum, 4 steps): 42 s on 16 vCPUs (Intel Xeon).", "r²SCAN+rVV10 relaxation in a fixed cell, 2 runs (50 atoms, cell with vacuum, 4 steps): 5 s (3 k-points) and 5 s (4 k-points) on one H100 GPU.", "r²SCAN+rVV10 relaxation in a fixed cell, 5 runs (cell with vacuum): from 17 s (20 atoms, 12 k-points, 4 steps) to 96 s (80 atoms, 4 k-points, 4 steps) on 16 vCPUs (AMD EPYC), summing to 3.5 min.", "r²SCAN+rVV10 single point with band energies, 4 runs (cell with vacuum): from 63 s (30 atoms, 20 k-points, bands at 33 k-points) to 3.1 min (80 atoms, 4 k-points, bands at 13 k-points) on 16 vCPUs (AMD EPYC), summing to 8.2 min.", "r²SCAN+rVV10 single point with band energies, 2 runs (10 atoms, bands at 1 k-point): 8 s (25 k-points) and 11 s (48 k-points) on 4 vCPUs (AMD EPYC).", "HSE06 single point (10 atoms, 48 k-points): 19 s on 16 vCPUs (AMD EPYC).", "HSE06 single point, 4 runs (cell with vacuum): from 35 s (20 atoms, 9 k-points) to 2.5 min (50 atoms, 3 k-points) on 16 vCPUs (AMD EPYC), summing to 5.3 min.", "Together these used 8.3 vCPU-hours and 10 s of an H100.", "These runs were for 4 cuts of its faces together."]}}